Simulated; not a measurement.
{"formula": "Sb2OF8", "space_group": "C2/m", "property": "relaxed structure and formation energy", "method": {"name": "r²SCAN+rVV10", "program": "dft", "known_error": "On layered crystals in our tests, it missed measured formation enthalpies by 0.08 eV per atom and volumes by 1.9% on average; but in 131 F-rich crystals, r²SCAN+rVV10, mostly without a U, made every volume smaller than the measured one, by 6% on average. Its competing phases and elements may have used any of our builds. Put on one zero, their energies agreed within 0.13 meV per atom in nine of ten, but about one magnetic run in fifty ended in another state."}, "notes": ["A learned potential took the relaxation's first steps, and DFT finished it. No distortion of lower symmetry was looked for, except any that an order of spins or orbitals brings, so the crystal may be unstable against one.", "The values with spin–orbit coupling rest on a further run, with no atom moved. All the others leave it out.", "The hull is built from a list of measured and predicted phases of these elements, in the same method. Most of those were relaxed by a learned potential and then loosely by DFT, which in a few left the potential's cell as it was.", "A label such as F1 counts that element's sites, in the structure's order.", "The formation energy is relative to rhombohedral Sb, O₂ molecules and F₂ molecules.", "The gap of a halide in r²SCAN+rVV10 is typically 25 to 35% too narrow, by our tests."], "caution": "Some of these results are doubtful; see the notes after them.", "structure": {"cell": {"a": 10.249, "b": 6.409, "c": 5.73, "beta": 112.86}, "sites": [["Sb", "4i", 0.1839, 0, 0.0019], ["O", "2a", 0, 0, 0], ["F", "4i", 0.1328, 0, 0.6555], ["F", "4i", 0.282, 0, 0.3493], ["F", "8j", 0.1462, 0.3149, 0.998]], "relaxed_in": "r²SCAN+rVV10", "before_relaxation": {"source": "a calculated one from the Alexandria database", "space_group": "C2/m", "cell": {"a": 10.341, "b": 6.525, "c": 6.146, "beta": 111.23}, "sites": [["Sb", "4i", 0.1843, 0, 0.0007], ["O", "2a", 0, 0, 0], ["F", "4i", 0.1348, 0, 0.6752], ["F", "4i", 0.2743, 0, 0.3268], ["F", "8j", 0.146, 0.3153, 0.9991]]}}, "values": {"formation_energy_eV_per_atom": -2.243, "energy_above_hull_meV_per_atom": 77, "cohesive_energy_eV_per_atom": 3.66, "band_gap_eV": 3.09, "gap_is_direct": true, "least_direct_gap_eV": 3.09, "density_g_per_cm3": 3.94, "volume_Å3_per_atom": 15.76, "magnetic_order": "none", "formation_energy_with_spin_orbit_eV_per_atom": -2.235, "band_gap_with_spin_orbit_eV": 3.09, "least_direct_gap_with_spin_orbit_eV": 3.09, "dimensions_of_bonding": 2, "is_polar": false, "nearest_neighbours_Å": {"Sb–F": 1.85, "Sb–O": 1.88}, "neighbours": {"Sb": "6 F (2 at 1.85, 2 at 2.05 and 2 at 2.11 Å) and 1 O at 1.88 Å", "O": "2 Sb at 1.88 Å (180° apart)", "F1": "1 Sb at 1.85 Å", "F2": "1 Sb at 1.85 Å", "F3": "2 Sb at 2.05 and 2.11 Å (114° apart)"}, "shortest_distances_of_other_pairs_Å": {"Sb–Sb": 3.48}, "lowest_mixture_of_other_formulas": [{"formula": "SbF5", "space_group": "I4/m", "share_of_atoms": 0.818, "formation_energy_eV_per_atom": -2.438, "structure_is_by_analogy": true}, {"formula": "SbO2F", "space_group": "P2_1/c", "share_of_atoms": 0.182, "formation_energy_eV_per_atom": -1.791, "structure_is_from": "our own calculations"}], "energy_above_that_mixture_meV_per_atom": 77}, "notes_on_the_results": {"notes": ["In a separate calculation of its elastic constants at 0 K, a strain lowered the structure's energy, so it came out mechanically unstable. These values are for it undistorted.", "Through its 1 O and 6 F, Sb shares edges with 2 Sb, and a corner with 1 Sb.", "The strongest bonds, judged by their lengths, form layers, and the shortest contact between those is F–F at 2.61 Å.", "Another structure of this formula, one from the Materials Project in space group P2/c, whose strongest bonds, judged by their lengths, form chains, lies 18 meV per atom below the crystal. That structure has a formation energy of −2.261 eV per atom and 13.7 Å³ per atom, and is listed with 44 atoms in its primitive cell. On its own mesh of k-points, that structure's gap is 3.3 eV in r²SCAN+rVV10.", "No moments survive from a start with parallel spins.", "The band gap is direct, at Γ."]}, "run_times": {"relaxation_and_ground_state": ["The learned potential PET-MAD, first guess at the structure, which DFT may not use (11 atoms): 11 s on 4 vCPUs (AMD EPYC).", "r²SCAN+rVV10 single point, 2 runs (11 atoms): 6 s (36 k-points) and 8 s (48 k-points, spin-polarised) on 4 vCPUs (Intel Xeon).", "r²SCAN+rVV10 relaxation, 2 runs (11 atoms): 7 s (216 k-points, 2 steps) and 10 s (48 k-points, 9 steps) on 16 vCPUs (AMD EPYC).", "r²SCAN+rVV10 single point with band energies (11 atoms, 60 k-points, bands at 116 k-points): 7 s on 16 vCPUs (AMD EPYC).", "r²SCAN+rVV10 single point with band energies (11 atoms, 60 k-points, bands at 21 k-points): 9 s on 4 vCPUs (AMD EPYC).", "r²SCAN+rVV10+SOC single point with band energies (11 atoms, 36 k-points, bands at 12 k-points): 6 s on 16 vCPUs (AMD EPYC).", "Together these used 10 vCPU-minutes."]}}